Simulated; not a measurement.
{"formula": "BiFeIrO6", "space_group": "P-31c", "property": "surface energy and work function", "of": {"face": "(1 0 -1 0)", "termination": "half a plane of Fe, with 2 O at 0.15 Å beneath it as cut"}, "method": {"name": "r²SCAN on a slab", "program": "dft"}, "notes": ["The cut leaves half of one plane on each side, and a face that ends in a whole plane can have very different values.", "The slab is bare and stoichiometric. A learned potential (PET-OMat) chose its cut and starting positions, from which r²SCAN relaxed it.", "The values leave out spin–orbit coupling.", "The remaining notes are on the crystal's structure and ground state.", "Without a U, r²SCAN can turn an insulating oxide or halide with moments into a metal.", "The magnetic orders were compared without spin–orbit coupling, which is strong on Ir, and can change which is lowest.", "r²SCAN can give a metal moments that are too large, or that the real one lacks, and can choose the wrong order."], "caution": "Some of these results are doubtful; see the notes after them.", "structure": {"cell": {"a": 5.337, "c": 8.431}, "sites": [["Bi", "2c", "1/3", "2/3", 0.25], ["Fe", "2b", 0, 0, 0], ["Ir", "2d", "2/3", "1/3", 0.25], ["O", "12i", 0.0323, 0.3497, 0.6238]], "relaxed_in": "r²SCAN", "starting_structure": "a calculated one from the Alexandria database", "slab": {"atoms": 54, "thickness_A": 13.9, "surface_cell": {"a": 5.34, "b": 8.43, "gamma": 90.0}}}, "values": {"surface_energy_J_per_m2": null, "work_function_eV": null}, "ground_state": {"method": "r²SCAN", "program": "dft", "energy_above_hull_meV_per_atom": 141, "magnetic_order": "ferrimagnetic"}, "notes_on_the_results": {"notes": ["The slab, or the cell that it's set against, may not have kept the crystal's state of spins and orbitals. So its figures are unreliable, and none is given as a value.", "The cut breaks 13.3 Fe–O (2.07 Å) and 8.9 Bi–O (2.18 to 2.19 Å) bonds per nm², for the two new faces together.", "In r²SCAN+U (U = 2.5 eV on Fe) the crystal is a metal. Here it's relaxed and cut without the U, which our slabs keep only for closed shells, or for magnets with a clear gap. The slab's d or f electrons may still have settled in other orbitals than the crystal's, which isn't checked directly.", "The remaining notes are on the crystal's structure and ground state.", "The Ir ions lie on a symmetry axis and, by a rough count from the net moment, may have their d level partly filled. Uniform strains that split it led to no clearly lower state, but no run started from a Jahn–Teller distortion that alternates from ion to ion. So r²SCAN could have missed a gap that needs such a distortion, or an order of the orbitals or charges.", "Spin–orbit coupling takes the ground state's density of states at the Fermi level from 0.25 to 0.37 per eV per atom."], "on_the_method": {"known_error": "None applies, since it gives no value."}}, "run_times": {"this_property": ["The learned potential PET-OMat, first guess at the structure, which DFT may not use (18 atoms): 11 s on 4 vCPUs (Intel Xeon).", "The learned potential PET-OMat, screening and relaxations of candidate slabs, 4 runs: from 92 s (at most 96 atoms, 1 face) to 4.6 min (at most 96 atoms, 11 faces) on 16 vCPUs (Intel Xeon), summing to 11 min.", "r²SCAN relaxation in a fixed cell, 5 runs (spin-polarised, cell with vacuum): from 3.0 min (72 atoms, 28 k-points, 7 steps) to 12 min (54 atoms, 35 k-points, 11 steps) on 16 vCPUs (Intel Xeon), summing to 40 min.", "r²SCAN single point, 8 runs (spin-polarised): from 2.5 min (18 atoms, 1,155 k-points) to 13 min (72 atoms, 55 k-points, cell with vacuum) on 16 vCPUs (Intel Xeon), summing to 49 min.", "Together these used 27 vCPU-hours.", "These runs were for 5 cuts of its faces together."]}}